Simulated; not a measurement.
{"formula": "Pt12Al3Sb", "space_group": "P4/mmm", "property": "electric field gradients and quadrupole couplings", "method": {"name": "r²SCAN", "program": "dft", "known_error": "These runs use's own PAW data, which differ from the ground state's."}, "notes": ["The gradients are for atoms at rest. Vzz is the tensor's principal value of largest size. A coupling is the size of eQVzz/h, for the isotope's tabulated quadrupole moment Q (Stone, IAEA, INDC(NDS)-0833, 2021). A site's number counts its element's sites in the structure's order.", "Spin–orbit coupling is left out, which can move the gradients at and beside Pt and Sb. In our tests it moved some heavy elements' by next to nothing, and Bi's in Bi₂Se₃ by over half."], "structure": {"cell": {"a": 3.924, "c": 15.78}, "sites": [["Pt", "1a", 0, 0, 0], ["Pt", "1b", 0, 0, 0.5], ["Pt", "2g", 0, 0, 0.2447], ["Pt", "4i", 0, 0.5, 0.1219], ["Pt", "4i", 0, 0.5, 0.3658], ["Al", "1c", 0.5, 0.5, 0], ["Al", "2h", 0.5, 0.5, 0.24], ["Sb", "1d", 0.5, 0.5, 0.5]], "relaxed_in": "r²SCAN", "starting_structure": "a guess, made by putting other elements into a known structure and scaling its cell"}, "values": {"sites": {"Pt1": {"Vzz_1e21_V_per_m2": -10.1, "asymmetry": 0.0, "Vzz_axis": "along c"}, "Pt2": {"Vzz_1e21_V_per_m2": -22.7, "asymmetry": 0.0, "Vzz_axis": "along c"}, "Pt3": {"Vzz_1e21_V_per_m2": -10.7, "asymmetry": 0.0, "Vzz_axis": "along c"}, "Pt4": {"Vzz_1e21_V_per_m2": -11.0, "asymmetry": 0.03, "Vzz_axis": "at right angles to c"}, "Pt5": {"Vzz_1e21_V_per_m2": -16.1, "asymmetry": 0.06, "Vzz_axis": "at right angles to c"}, "Al1": {"Vzz_1e21_V_per_m2": -0.09, "asymmetry": 0.0, "isotope": "27Al", "quadrupole_coupling_size_MHz": 0.334, "highest_NQR_line_MHz": 0.1}, "Al2": {"Vzz_1e21_V_per_m2": -0.15, "asymmetry": 0.0, "isotope": "27Al", "quadrupole_coupling_size_MHz": 0.525, "highest_NQR_line_MHz": 0.157}, "Sb": {"Vzz_1e21_V_per_m2": 6.8, "asymmetry": 0.0, "isotope": "121Sb", "quadrupole_coupling_size_MHz": 89.2, "highest_NQR_line_MHz": 26.8}}}, "ground_state": {"method": "r²SCAN", "program": "dft", "energy_above_hull_meV_per_atom": 23, "magnetic_order": "none"}, "notes_on_the_results": {"notes": ["By Löwdin's projections in the DFT code, Pt2's d orbitals hold 9.10 electrons, and dxy + dx²−y² − (dxz + dyz)/2 − dz² is −0.03, with z along the axis of Vzz; Pt4's d orbitals hold 8.96 electrons, and dxy + dx²−y² − (dxz + dyz)/2 − dz² is +0.06, with z along the axis of Vzz; Pt5's d orbitals hold 9.03 electrons, and dxy + dx²−y² − (dxz + dyz)/2 − dz² is +0.03, with z along the axis of Vzz. These counts move charge from anions to cations, so they compare only between sites with like neighbours, and to about 0.03 electron. A positive imbalance makes Vzz more positive, but uneven p orbitals, which aren't counted, often outweigh it.", "The gradient at Pt1, Pt2, Pt3, Pt4 and Pt5 is what is left of large parts that cancel.", "At Al1, Al2 and Sb, a coarser mesh of k-points may change the gradient by up to a quarter, or by 0.04 × 10²¹ V/m² where it is small.", "We haven't compared a gradient at Pt1, Pt2, Pt3, Pt4 and Pt5 with measurement, so the known error doesn't cover it."]}, "run_times": {"this_property": ["r²SCAN single point with electric field gradients (16 atoms, 768 k-points): 70 s on 4 vCPUs (Intel Xeon).", "r²SCAN single point with electric field gradients on a coarser k-mesh as a check (16 atoms, 392 k-points): 1.9 min on 4 vCPUs (Intel Xeon).", "r²SCAN single point (16 atoms, 864 k-points): 25 s on 16 vCPUs (Intel Xeon).", "Together these used 19 vCPU-minutes."]}}